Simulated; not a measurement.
{"material": "amorphous SiO₂/largely crystalline HfO₂ with an oxide layer of 50% La and 50% W, at 10.9×10¹⁴ cations/cm²", "family": "thinner and thicker dipole layers between amorphous silica and largely crystalline hafnia", "design": {"dopant": "W", "codopant": "La", "share": 50, "cations": 12}, "added_cations_1e14_per_cm2": {"La": 5.44, "W": 5.44}, "method": "Learned potentials made this structure. NEP89 quenched the two films, and PET-MAD relaxed them, and then, with every mass set to 25 u, melted the middle of the stack at 5000 K, held it at 3200 K for 4.5 ps, cooled it to 1400 K in 9 ps and then to 100 K, and relaxed it. r²SCAN at 500 eV (PAW, Γ point, dipole correction) then relaxed it for up to 12 steps, towards 0.12 eV/Å. Atoms tagged 0 stayed where the potentials put them, and those tagged 2 moved as one body. The undoped stacks' and crystalline oxides' values were calculated beforehand in the DFT code, with the same PAW files. A threshold shift is the vacuum step of a blank, which is the same stack with a layer of HfO₂, less this stack's. The blank's layer has as many cations as this one. What HSE06 adds to the blank is taken from a blank with eight. No cell was tested for whether bonds still join the silica to the hafnia.", "check_against_measurements": "At this dose the method failed its check. With La, Al and Y, mean shifts from the blank were 0.37 V off, where predicting no shift gives 0.29, though the three came out in the measured order. From the stack with no layer, which wasn't the check's zero, they were 0.20 V off. The measured values were interpolated or scaled from other doses, and the other elements and quantities are unchecked at this one. Measured with La alone, in other stacks: −55 mV for each 10¹⁴/cm² (Suarez-Segovia et al., IEEE Electron Device Letters), and −0.35 V from a cap of unknown dose (Sato et al., VLSI Symposium 2008). No measured shift was compared for W.", "limits": "There is no silicon channel, gate metal or fixed charge, and the layer was put at the interface by hand. The potentials have no explicit long-range electrostatics. PET-MAD's energies favour large dipoles more than r²SCAN's do, so it probably exaggerates differences between layers. The slab's free faces can set its gap. The melt's height is fixed by an assumed volume for each oxide, which the added thickness mostly repeats.", "note": "This is one small glass. Its step scatters from glass to glass by 0.6 to 1.2 V, depending on the layer, so only the mean of many is a prediction. A state's shares are as the DFT code divides it among the atoms, and another division would give other shares.", "zero_of_the_shifts": "The blank only adds HfO₂ to HfO₂, which should shift nothing, yet its vacuum step lies 0.41 ± 0.05 V from that of the stack with no layer, for an unknown cause. So the zero of these shifts is unsure by about that much, and those from the blank were mostly more negative than the measured ones.", "threshold_shift_of_all_cells_V": {"mean": -0.725, "standard_error": 0.071, "cells": 125, "mean_from_the_stack_with_no_layer": -0.318}, "r2SCAN": {"vacuum_step_hafnia_less_silica_eV": -0.282, "slab_gap_eV": 2.69, "highest_filled_state_shares": {"Si": 0.0, "O": 0.95, "Hf": 0.05, "W": 0.0, "La": 0.0}, "lowest_empty_state_shares": {"Si": 0.01, "O": 0.4, "Hf": 0.0, "W": 0.55, "La": 0.04}, "threshold_shift_V": -1.653, "largest_force_left_eV_per_angstrom": 0.662, "dopants": {"La": {"effective_coordination_number": 5.24, "oxygen_bond_angstrom": 2.424, "share_of_its_oxygens_on_Si": 0.47, "share_of_its_oxygens_on_Hf": 0.2}, "W": {"effective_coordination_number": 4.29, "oxygen_bond_angstrom": 1.822, "share_of_its_oxygens_on_Si": 0.24, "share_of_its_oxygens_on_Hf": 0.2}}, "Si_O_Si_bridges": 41, "oxygens_on_one_Si": 14, "O_O_bonds": 0}, "structure_from_the_learned_potentials": {"cell_angstrom": [10.5, 10.5, 32.0], "elements": "Si O Si Si Si O O Si O O Si O O O O O Si O Si O O O O Si O Si Si O O O O Si O O O Si Si Si O O O Si Si Si Si O Si O O O O O O Si O O Si O O O O O O O O O Si O O Si O O Hf Hf O O O O Hf O Hf O O O O O O O Hf O O O O Hf Hf O O O Hf Hf O O Hf Hf O O O Hf O O O O O O O Hf Hf O Hf O O O O O O O O Hf O Hf O Hf Hf O O Hf O Hf O Hf O Hf Hf O W W O O La O La O W La O O O O O O O W O La O O O O O La O O O W O O O O W O La O O", "tags": "000101000001100001110101011000110100001110110110101011000011010011101011212221211122111211212222122122212211221122212211112211121211211221221111111111111111111111111111111111111111111", "positions_angstrom": [[4.517, 4.554, 6.268], [3.075, 4.313, 6.961], [4.161, 9.939, 6.285], [8.216, 8.891, 12.877], [8.043, 7.101, 6.351], [4.436, 0.54, 10.273], [4.951, 3.144, 5.612], [3.866, 0.668, 8.766], [1.1, 3.578, 8.628], [8.564, 9.489, 8.717], [5.426, 1.963, 6.628], [10.27, 10.4, 10.528], [2.276, 0.126, 11.447], [9.339, 2.092, 8.356], [1.422, 2.11, 6.521], [8.844, 5.83, 5.754], [1.598, 0.598, 7.101], [0.802, 7.637, 14.748], [2.257, 7.476, 15.465], [8.065, 9.197, 11.292], [9.036, 8.365, 6.413], [8.551, 2.625, 12.752], [6.899, 2.22, 7.194], [3.84, 3.628, 12.82], [2.257, 0.732, 8.58], [0.766, 10.321, 11.802], [8.684, 10.241, 10.197], [7.51, 6.721, 7.848], [4.508, 1.939, 7.982], [8.569, 0.456, 6.459], [2.701, 3.424, 16.432], [5.896, 5.049, 11.163], [5.689, 4.797, 7.375], [3.504, 7.568, 14.454], [2.621, 10.382, 6.066], [6.006, 6.187, 8.147], [9.541, 4.578, 6.47], [8.461, 1.982, 6.975], [7.964, 1.217, 10.472], [6.718, 8.717, 13.534], [5.813, 5.89, 9.75], [9.264, 9.726, 7.249], [8.134, 2.677, 11.206], [3.326, 4.703, 15.732], [1.624, 3.633, 7.075], [6.934, 3.777, 10.973], [0.234, 7.493, 13.228], [5.227, 0.574, 5.814], [9.087, 7.524, 13.181], [0.638, 4.596, 6.21], [2.488, 2.93, 12.395], [5.017, 7.252, 7.426], [0.911, 6.173, 12.585], [5.762, 10.068, 13.799], [9.304, 4.631, 8.103], [4.519, 5.859, 5.277], [5.155, 7.275, 5.8], [0.322, 10.137, 7.294], [0.758, 8.805, 12.409], [4.473, 10.019, 12.825], [6.736, 7.377, 5.416], [5.865, 2.366, 15.946], [4.384, 8.617, 5.379], [4.37, 9.854, 7.925], [5.973, 6.068, 12.417], [9.568, 3.413, 10.553], [3.762, 10.02, 11.353], [8.979, 3.137, 5.953], [2.236, 8.582, 16.686], [10.008, 3.449, 8.988], [4.898, 0.258, 17.926], [4.328, 4.486, 11.463], [3.677, 2.885, 25.203], [1.91, 6.416, 22.64], [8.92, 1.474, 24.718], [3.679, 1.513, 26.677], [1.929, 4.003, 24.901], [3.658, 0.086, 22.82], [0.178, 2.889, 25.198], [0.483, 3.869, 19.212], [5.409, 1.239, 22.51], [9.865, 0.766, 18.185], [5.425, 1.475, 24.717], [3.674, 6.773, 26.648], [3.563, 4.131, 19.248], [0.209, 7.877, 23.014], [7.129, 2.627, 22.986], [1.932, 9.26, 24.889], [5.436, 6.423, 22.589], [3.76, 2.595, 23.029], [7.177, 4.334, 26.721], [0.154, 2.562, 23.057], [3.674, 4.331, 26.723], [0.18, 8.143, 25.169], [5.425, 5.481, 26.287], [8.926, 4.0, 24.906], [8.932, 2.573, 21.085], [3.683, 9.569, 26.707], [8.93, 0.219, 26.295], [0.223, 8.984, 21.257], [5.425, 4.001, 24.911], [0.179, 4.333, 26.716], [7.18, 8.14, 25.173], [3.691, 3.865, 21.35], [0.176, 6.773, 26.641], [5.423, 6.728, 24.695], [8.965, 5.081, 21.032], [8.95, 6.469, 22.565], [5.434, 9.258, 24.892], [1.929, 6.733, 24.691], [7.693, 6.13, 16.734], [5.357, 10.274, 21.035], [7.174, 1.515, 26.678], [0.181, 9.571, 26.707], [0.179, 1.514, 26.668], [8.895, 1.274, 22.592], [3.681, 8.141, 25.171], [7.174, 6.773, 26.65], [7.229, 3.959, 21.309], [7.145, 7.87, 23.011], [5.386, 2.53, 20.89], [6.605, 0.878, 13.456], [8.921, 6.73, 24.692], [7.184, 9.57, 26.712], [5.454, 5.001, 21.115], [3.647, 7.871, 23.023], [0.048, 0.051, 22.56], [1.929, 5.481, 26.28], [3.664, 5.335, 22.833], [7.174, 2.887, 25.204], [1.945, 2.54, 21.164], [7.051, 9.034, 21.27], [8.927, 5.481, 26.282], [8.914, 7.924, 21.112], [7.238, 0.074, 22.64], [5.432, 0.219, 26.296], [1.933, 1.477, 24.716], [0.158, 3.802, 21.311], [8.929, 9.258, 24.89], [1.932, 0.219, 26.293], [5.409, 7.772, 21.085], [1.903, 1.158, 22.553], [3.709, 9.1, 21.384], [7.226, 5.341, 22.826], [5.994, 9.608, 17.184], [6.728, 2.562, 14.458], [0.366, 1.037, 12.809], [6.995, 9.296, 18.996], [0.718, 2.506, 17.347], [5.148, 2.91, 13.381], [5.152, 2.962, 18.276], [1.845, 7.639, 21.028], [8.271, 0.309, 18.773], [0.446, 3.735, 12.712], [2.32, 5.988, 16.182], [5.443, 10.001, 15.377], [2.196, 0.697, 18.13], [8.291, 1.722, 15.239], [8.785, 10.372, 20.523], [4.816, 5.002, 16.245], [0.217, 0.302, 15.7], [9.832, 1.101, 14.464], [5.534, 7.917, 16.989], [6.169, 6.377, 15.009], [0.173, 5.309, 22.828], [9.872, 6.216, 18.473], [8.974, 10.071, 13.661], [7.732, 10.23, 16.924], [3.436, 8.753, 19.202], [3.467, 6.834, 12.25], [7.268, 4.426, 19.056], [7.292, 1.731, 18.863], [7.227, 4.263, 14.476], [8.549, 5.161, 17.948], [3.368, 4.723, 14.031], [9.213, 3.842, 16.997], [3.71, 8.494, 10.88], [0.149, 2.759, 14.722], [2.087, 9.46, 18.315], [1.915, 5.052, 21.078], [1.795, 5.737, 18.946], [0.568, 8.884, 19.033], [1.962, 10.206, 20.962]]}, "structure_after_r2SCAN": {"cell_angstrom": [10.5, 10.5, 32.0], "elements": "Si O Si Si Si O O Si O O Si O O O O O Si O Si O O O O Si O Si Si O O O O Si O O O Si Si Si O O O Si Si Si Si O Si O O O O O O Si O O Si O O O O O O O O O Si O O Si O O Hf Hf O O O O Hf O Hf O O O O O O O Hf O O O O Hf Hf O O O Hf Hf O O Hf Hf O O O Hf O O O O O O O Hf Hf O Hf O O O O O O O O Hf O Hf O Hf Hf O O Hf O Hf O Hf O Hf Hf O W W O O La O La O W La O O O O O O O W O La O O O O O La O O O W O O O O W O La O O", "tags": "000101000001100001110101011000110100001110110110101011000011010011101011212221211122111211212222122122212211221122212211112211121211211221221111111111111111111111111111111111111111111", "positions_angstrom": [[4.517, 4.554, 6.268], [3.075, 4.313, 6.961], [4.161, 9.939, 6.285], [8.14, 8.668, 12.72], [8.043, 7.101, 6.351], [4.405, 0.476, 10.267], [4.951, 3.144, 5.612], [3.866, 0.668, 8.766], [1.1, 3.578, 8.628], [8.564, 9.489, 8.717], [5.426, 1.963, 6.628], [10.209, 10.41, 10.55], [2.229, -0.033, 11.396], [9.339, 2.092, 8.356], [1.422, 2.11, 6.521], [8.844, 5.83, 5.754], [1.598, 0.598, 7.101], [0.516, 7.247, 14.458], [1.987, 7.221, 15.156], [7.964, 9.159, 11.193], [9.036, 8.365, 6.413], [8.507, 2.448, 12.683], [6.899, 2.22, 7.194], [3.766, 3.439, 12.552], [2.257, 0.732, 8.58], [0.731, 10.148, 11.779], [8.638, 10.23, 10.182], [7.51, 6.721, 7.848], [4.508, 1.939, 7.982], [8.569, 0.456, 6.459], [2.56, 3.117, 15.955], [5.852, 4.933, 11.085], [5.689, 4.797, 7.375], [3.216, 7.36, 14.148], [2.621, 10.382, 6.066], [6.006, 6.187, 8.147], [9.541, 4.578, 6.47], [8.461, 1.982, 6.975], [7.898, 1.19, 10.371], [6.664, 8.435, 13.365], [5.811, 5.878, 9.73], [9.264, 9.726, 7.249], [8.117, 2.614, 11.149], [3.137, 4.489, 15.42], [1.624, 3.633, 7.075], [6.94, 3.72, 10.884], [0.112, 7.208, 12.888], [5.227, 0.574, 5.814], [8.977, 7.266, 12.795], [0.638, 4.596, 6.21], [2.419, 2.733, 12.112], [5.017, 7.252, 7.426], [0.829, 5.923, 12.228], [5.684, 9.761, 13.631], [9.304, 4.631, 8.103], [4.519, 5.859, 5.277], [5.155, 7.275, 5.8], [0.322, 10.137, 7.294], [0.691, 8.574, 12.196], [4.411, 9.643, 12.647], [6.736, 7.377, 5.416], [5.601, 2.04, 15.7], [4.384, 8.617, 5.379], [4.37, 9.854, 7.925], [5.842, 5.891, 12.372], [9.557, 3.369, 10.544], [3.694, 9.84, 11.204], [8.979, 3.137, 5.953], [1.87, 8.402, 16.281], [10.008, 3.449, 8.988], [4.282, -0.145, 17.504], [4.294, 4.315, 11.229], [2.989, 2.693, 24.726], [1.23, 6.264, 22.18], [8.232, 1.282, 24.241], [2.991, 1.32, 26.201], [1.242, 3.811, 24.424], [3.0, -0.079, 22.403], [-0.509, 2.696, 24.722], [-0.366, 3.912, 18.858], [4.746, 1.079, 22.05], [9.287, 1.095, 17.941], [4.738, 1.282, 24.24], [2.987, 6.58, 26.172], [2.753, 3.881, 18.731], [-0.468, 7.706, 22.535], [6.434, 2.442, 22.509], [1.244, 9.067, 24.412], [4.76, 6.226, 22.1], [3.047, 2.416, 22.517], [6.49, 4.141, 26.245], [-0.504, 2.386, 22.6], [2.986, 4.138, 26.247], [-0.507, 7.951, 24.693], [4.738, 5.289, 25.81], [8.238, 3.808, 24.43], [8.268, 2.466, 20.676], [2.996, 9.377, 26.231], [8.243, 0.026, 25.818], [-0.456, 8.868, 20.807], [4.738, 3.808, 24.435], [-0.508, 4.141, 26.239], [6.492, 7.947, 24.697], [2.997, 3.69, 20.856], [-0.511, 6.58, 26.164], [4.735, 6.536, 24.218], [8.289, 5.022, 20.38], [8.257, 6.336, 22.066], [4.747, 9.065, 24.415], [1.242, 6.54, 24.214], [7.377, 5.972, 16.862], [4.682, 10.125, 20.591], [6.487, 1.323, 26.202], [-0.506, 9.378, 26.231], [-0.508, 1.322, 26.192], [8.238, 1.102, 22.134], [2.994, 7.948, 24.694], [6.487, 6.581, 26.173], [6.54, 3.766, 20.789], [6.474, 7.666, 22.544], [4.727, 2.383, 20.417], [6.486, 0.598, 13.274], [8.234, 6.537, 24.215], [6.496, 9.378, 26.236], [4.752, 4.853, 20.561], [2.936, 7.678, 22.548], [-0.608, -0.122, 22.169], [1.241, 5.289, 25.803], [3.003, 5.149, 22.353], [6.487, 2.694, 24.728], [1.209, 2.38, 20.654], [6.381, 8.873, 20.837], [8.239, 5.288, 25.805], [8.241, 7.796, 20.656], [6.583, -0.095, 22.178], [4.745, 0.026, 25.819], [1.246, 1.284, 24.239], [-0.509, 3.671, 20.906], [8.242, 9.066, 24.413], [1.245, 0.026, 25.817], [4.726, 7.622, 20.647], [1.235, 1.006, 22.096], [3.044, 8.964, 20.965], [6.571, 5.154, 22.28], [5.537, 9.24, 17.05], [6.56, 2.285, 14.288], [0.378, 0.74, 12.932], [6.443, 9.071, 18.719], [0.559, 2.586, 17.228], [5.047, 2.674, 13.117], [4.64, 2.896, 17.867], [1.134, 7.474, 20.544], [7.836, 0.203, 18.354], [0.444, 3.501, 12.74], [2.112, 5.743, 15.907], [5.296, 9.62, 15.164], [1.797, 0.647, 17.878], [8.1, 1.445, 15.11], [8.276, 10.242, 20.133], [4.599, 4.763, 16.019], [-0.026, 0.01, 15.804], [9.698, 0.799, 14.483], [5.021, 7.585, 16.789], [6.118, 6.148, 14.988], [-0.555, 5.15, 22.351], [9.56, 6.293, 18.216], [8.915, 9.767, 13.605], [7.385, 9.89, 16.704], [2.717, 8.561, 18.833], [3.389, 6.698, 11.988], [6.773, 4.011, 18.646], [6.583, 1.378, 18.491], [7.032, 3.992, 14.386], [8.354, 4.921, 17.976], [3.238, 4.543, 13.731], [8.954, 3.896, 16.675], [3.587, 8.374, 10.576], [-0.019, 2.46, 14.73], [1.546, 9.408, 17.825], [1.257, 4.898, 20.653], [1.27, 5.922, 18.632], [-0.026, 8.973, 18.506], [1.297, 10.056, 20.575]]}, "run_times": ["melt and quench of 2 cells with the learned potential PET-MAD, 64 runs (183 atoms): 2,870 to 6,989 s each on 4 vCPUs (AMD EPYC, Intel Xeon).", "r²SCAN relaxation, 127 runs (183 atoms): 169 to 1,057 s each on 16 vCPUs (AMD EPYC, Intel Xeon).", "HSE06 single point, 3 runs (183 atoms): 567 to 1,254 s each on 16 vCPUs (AMD EPYC, Intel Xeon)."]}